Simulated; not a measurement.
{"formula": "YSc2Sn", "space_group": "P4/mmm", "property": "orbital make-up of the electronic states", "method": {"name": "r²SCAN, with Löwdin's projections of the states", "program": "our DFT code", "known_error": "In our tests on 61 crystals, our DFT code and VASP agreed within 0.05 eV on a centre and 1 point on a share nine times in ten, but another choice of orbitals often changes a share by 10 to 60% of itself, and typically moves a centre by 0.1 eV, or by 0.3 for an early metal's d and 0.7 for a metal's p."}, "notes": ["Our DFT code projects the states on free atoms' orbitals, made orthogonal by Löwdin's method, and our own script averages over energy, so counts and shares are approximate.", "A shell's centre is the mean energy of the middle 80% of its filled states, over all its element's atoms, and its marks are the means around their 10% and 90% points. Its count includes its share of the bonds, so a formally empty shell has one too.", "Energies are from the Fermi level, and states are counted down to −17 eV. A shell may have gaps between its marks, so its centre is a mean and needn't be a level. Weight in a distant band can pull a mark far out, and the centre too.", "Densities of states are of both spins, and are converged to about 5%, except beside narrow peaks and in dips. Those at the Fermi level are averaged over about 0.1 eV, so beside a steep edge they take in its tail.", "The rest of the states lies in shells that aren't named, such as most elements' outer s, or in no orbital, as between the atoms. Most metals' empty p shells aren't projected on, so their neighbours' counts and shares take in part of that weight.", "The d shells of Y and Sc are wide enough to take in part of the neighbours' states, so their weight in the filled states and at the Fermi level can be too high.", "These states are calculated without spin–orbit coupling, which would split Sn 5p.", "The remaining notes are on the crystal's structure and ground state.", "r²SCAN can give a metal moments that are too large, or that the real one lacks, and can choose the wrong order."], "structure": {"cell": {"a": 4.631, "c": 4.671}, "sites": [["Y", "1a", 0, 0, 0], ["Sc", "2e", 0, 0.5, 0.5], ["Sn", "1c", 0.5, 0.5, 0]], "relaxed_in": "r²SCAN", "starting_structure": "a calculated one from the Alexandria database"}, "values": {"filled_shells": {"Y 4d": {"electrons_per_atom": 2.3, "centre_eV": -1.6, "lower_mark_eV": -4.6, "upper_mark_eV": -0.3}, "Sc 3d": {"electrons_per_atom": 1.8, "centre_eV": -1.17, "lower_mark_eV": -3.3, "upper_mark_eV": -0.2}, "Sn 5s": {"electrons_per_atom": 1.4, "centre_eV": -7.78, "lower_mark_eV": -8.3, "upper_mark_eV": -6.2}, "Sn 5p": {"electrons_per_atom": 3.4, "centre_eV": -2.51, "lower_mark_eV": -3.9, "upper_mark_eV": -1.3}}, "states_at_the_fermi_level_per_eV_per_atom": 0.64, "mean_states_per_eV_per_atom_in_ranges_from_the_fermi_level": {"−1.5 to 0 eV": 0.75, "−0.3 to 0 eV": 0.78, "0 to 0.3 eV": 0.65, "0 to 1.5 eV": 1.02}, "shares_at_the_fermi_level_percent": {"Sc 3d": 56, "Y 4d": 26, "Sn 5p": 7, "the rest": 11}, "states_at_the_fermi_level_per_eV_per_atom_of_its_element": {"Y 4d": 0.67, "Sc 3d": 0.72, "Sn 5s": 0.005, "Sn 5p": 0.17}}, "ground_state": {"method": "r²SCAN", "program": "our DFT code", "energy_above_hull_meV_per_atom": 102, "magnetic_order": "ferromagnetic"}, "notes_on_the_results": {"notes": ["Within 1.5 eV of the Fermi level the density of states, per eV and atom and averaged over about 0.1 eV, is highest (1.42) at +0.90 eV. Within 1.5 eV of the Fermi level it is lowest (0.45) at −1.10 eV.", "The remaining notes are on the crystal's structure and ground state.", "Another structure of this formula, one from Alexandria in space group Cmcm, lies 79 meV per atom below the crystal."]}, "run_times": {"this_property": ["Our DFT code, r²SCAN single point with density of states (4 atoms, 8×8×8 k-mesh, 14×14×14 k-mesh for the density of states, spin-polarised): 34 s on 4 vCPUs (AMD EPYC)."]}}